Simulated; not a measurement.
{"formula": "TiFeRhPt", "space_group": "I-4m2", "property": "Bader charges", "method": {"name": "r²SCAN, with Bader's analysis of the density", "program": "our DFT code", "known_error": "In our tests on over 100 crystals, our DFT code's and VASP's mean charges of an element differed by 0.01 e in the median, and by about 0.3 e at most, in perchlorates, where our DFT code's match a calculation with all the electrons."}, "notes": ["A Bader charge is not an oxidation state: in a salt it's usually smaller, and in an alloy it also counts how the atoms share the space.", "Our own script averages the atoms' charges, and gives any maximum of the density on a bond between two like atoms of a non-metal or metalloid to those atoms.", "Electrons between the atoms, as in an electride, count as an atom's unless the density has a maximum there.", "The values leave out spin–orbit coupling.", "The remaining notes are on the crystal's structure and ground state.", "r²SCAN puts the magnetic metals Cr, Fe and Co too low in energy beside many of their compounds, so one that has been made can seem unstable, most of all where that element is among its competing phases.", "r²SCAN can give a metal moments that are too large, or that the real one lacks, and can choose the wrong order."], "values": {"mean_charges_e": {"Ti": 1.55, "Fe": 0.47, "Rh": -0.75, "Pt": -1.27}, "mean_basin_volumes_Å3": {"Ti": 9.0, "Fe": 11.2, "Rh": 16.9, "Pt": 19.6}}, "structure": {"cell": {"a": 3.944, "c": 7.293}, "sites": [["Ti", "2a", 0, 0, 0], ["Fe", "2b", 0, 0, 0.5], ["Rh", "2c", 0, 0.5, 0.25], ["Pt", "2d", 0, 0.5, 0.75]], "relaxed_in": "r²SCAN", "starting_structure": "a calculated one from the Alexandria database"}, "ground_state": {"method": "r²SCAN", "program": "our DFT code", "energy_above_hull_meV_per_atom": 32, "magnetic_order": "ferromagnetic"}, "run_times": {"this_property": ["Our DFT code, r²SCAN single point with Bader charges (4 atoms, 3,888 k-points, spin-polarised): 2.1 min on 4 vCPUs (AMD EPYC)."]}}